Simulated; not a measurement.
{"formula": "Sc5Ru4Pb", "space_group": "P4/mmm", "property": "plasma frequency and Fermi velocity", "method": {"name": "r²SCAN", "program": "The DFT code and BoltzTraP2 26.3.1", "known_error": "In our tests on 28 metals, its plasma frequencies missed the measured ones by 13% in the median and were mostly too high, most of all in the magnets Fe and FeSn, at 1.7 and 2.6 times the measured."}, "notes": ["BoltzTraP2 interpolated the bands from 304 irreducible k-points. The sums over the Fermi surface are at 300 K, without spin–orbit coupling. The plasma frequency is Drude's, unscreened. All electrons are taken to have one mean free path λ, which isn't calculated. Correlations that make electrons heavier are left out."], "structure": {"cell": {"a": 3.254, "c": 16.859}, "sites": [["Sc", "1a", 0, 0, 0], ["Sc", "2g", 0, 0, 0.1849], ["Sc", "2g", 0, 0, 0.3672], ["Ru", "2h", 0.5, 0.5, 0.0942], ["Ru", "2h", 0.5, 0.5, 0.284], ["Pb", "1d", 0.5, 0.5, 0.5]], "relaxed_in": "r²SCAN", "starting_structure": "a calculated one from the Open Quantum Materials Database"}, "values": {"plasma_frequency_eV": 4.8, "rms_fermi_velocity_1e5_m_per_s": 6.14, "resistivity_times_mean_free_path_1e-16_ohm_m2": 14.1, "lowest_plasma_frequency_eV": 2.46, "highest_plasma_frequency_eV": 5.61, "resistivity_times_mean_free_path_along_best_axis_1e-16_ohm_m2": 10.6, "resistivity_times_mean_free_path_along_worst_axis_1e-16_ohm_m2": 42.4}, "ground_state": {"method": "r²SCAN", "program": "dft", "energy_above_hull_meV_per_atom": 0, "magnetic_order": "none"}, "notes_on_the_results": {"notes": ["The plasma frequency is 5.61 eV in the ab plane and 2.46 along c, with a root mean square of 4.80. On their own k-mesh, these sums have 0.42 states per eV and atom at the Fermi level.", "The resistivity times λ is 10.6 × 10⁻¹⁶ Ω m² in the ab plane and 42.4 along c, with a harmonic mean of 14.1."]}, "run_times": {"this_property": ["r²SCAN single point with band energies (10 atoms, 288 k-points, bands at 56 k-points): 26 s on 4 vCPUs (Intel Xeon).", "r²SCAN single point with band energies, 4 runs (10 atoms, 288 k-points): from 12 s (bands at 128 k-points) to 28 s (bands at 320 k-points) on 16 vCPUs (Intel Xeon), summing to 87 s.", "BoltzTraP2, band interpolation and Boltzmann transport, 3 runs (10 atoms, 10 bands): from 7 s (56 irreducible k-points) to 10 s (304 irreducible k-points) on 4 vCPUs (AMD EPYC), summing to 26 s.", "Together these used 27 vCPU-minutes."]}}